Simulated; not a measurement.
{"formula": "NbCo2Ru", "space_group": "P4/mmm", "property": "altermagnetism and spin splitting", "method": {"name": "r²SCAN", "program": "dft", "known_error": "Its classing of a given order agreed with a second analysis for all 137 antiferromagnets in our tests, so it is as sure as the calculated order and structure."}, "notes": ["The remaining notes are on the crystal's structure and ground state.", "r²SCAN puts the magnetic metals Cr, Fe and Co too low in energy beside many of their compounds, so one that has been made can seem unstable, most of all where that element is among its competing phases.", "r²SCAN can give a metal moments that are too large, or that the real one lacks, and can choose the wrong order."], "values": {"is_altermagnet": false, "largest_spin_moment_within_a_sphere_μB": 1.48, "best_other_order_less_best_altermagnet_meV_per_magnetic_atom": -26}, "structure": {"cell": {"a": 3.776, "c": 3.686}, "sites": [["Nb", "1a", 0, 0, 0], ["Co", "2e", 0, 0.5, 0.5], ["Ru", "1c", 0.5, 0.5, 0]], "relaxed_in": "r²SCAN", "starting_structure": "a calculated one from the Alexandria database"}, "ground_state": {"method": "r²SCAN", "program": "dft", "energy_above_hull_meV_per_atom": 61, "magnetic_order": "antiferromagnetic"}, "notes_on_the_results": {"notes": ["In the calculated order, spins are opposed in all of the Co–Co pairs at 2.67 Å and in all at 3.69 Å. The real crystal's pattern can be another.", "It isn't an altermagnet, since a translation takes one spin's atoms to the other's, which makes the two spins' bands the same at every k-point. Of the orders that were searched, the best altermagnet lies 26 meV per Co higher. That compares the best order of each sort on the structure and k-points of the search's rougher runs, and so leaves out what each gains by relaxing."]}}